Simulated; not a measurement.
{"formula": "AlTa4Te8", "space_group": "F-43m", "property": "band gap", "method": {"name": "HSE06, without phonons or spin–orbit coupling", "program": "dft", "known_error": "In our tests HSE06 left no gap in two magnets that are measured to have one of about 1 eV or more."}, "notes": ["The calculation keeps the crystal's symmetry, so it could miss a gap that needs orbitals or charges to order, or atoms to pair.", "An atomic sphere holds only a third to three quarters of a 4d or 5d ion's spin."], "caution": "The crystal's structure or ground state is in some doubt; see the notes after the results.", "structure": {"cell": {"a": 11.148}, "sites": [["Al", "4a", 0, 0, 0], ["Ta", "16e", 0.401, 0.401, 0.401], ["Te", "16e", 0.1362, 0.1362, 0.1362], ["Te", "16e", 0.6378, 0.6378, 0.6378]], "relaxed_in": "r²SCAN+rVV10", "starting_structure": "a calculated one, made by putting other elements into a structure from the Materials Project or the Crystallography Open Database and relaxing it with the learned potential PET-OMat"}, "values": {"band_gap_eV": 0.0, "sizes_of_the_largest_moments_within_atomic_spheres_μB": {"Ta": 0.14}}, "ground_state": {"method": "r²SCAN+rVV10", "program": "dft", "energy_above_hull_meV_per_atom": 20, "band_gap_eV": 0.0, "band_gap_with_spin_orbit_eV": 0.0, "magnetic_order": "ferromagnetic", "kind_of_order_is_decided_in_this_method": false}, "notes_on_the_results": {"notes": ["It isn't counted as a half-metal in HSE06: the minority spin has a gap of 0.65 eV, but the Fermi level lies at or beyond its upper edge.", "The remaining notes are on the crystal's structure and ground state.", "The magnetic order is undecided, since the lowest states are too close to rank with confidence. DFT often gives a metal weak moments that the real one lacks, so this one's may not be real.", "The moments vanish in a run with spin–orbit coupling, so the magnetic order that is given may exist only without it."]}, "run_times": {"this_property": ["HSE06 single point with band energies (13 atoms, 4×4×4 k-mesh, bands at 4 k-points, spin-polarised): 2.0 min on 16 vCPUs (AMD EPYC).", "PBEsol+U single point (13 atoms, 2×2×2 k-mesh, spin-polarised): 6 s on 4 vCPUs (Intel Xeon).", "HSE06 single point (13 atoms, 4×4×4 k-mesh, spin-polarised): 61 s on 16 vCPUs (AMD EPYC).", "Together these used 48 vCPU-minutes."]}}